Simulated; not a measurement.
{"property": "capture of carriers at a defect's level", "host": "monoclinic ZrO₂", "formula": "ZrO2", "space_group": "P2_1/c", "defect": "Pt on a site of Zr", "symbol": "Pt_Zr", "level": "(-1/-2)", "method": "Every value is calculated by DFT, and not measured, in our plane-wave PAW DFT code. Each is under its method's name: the screened hybrid HSE06; DD-r²SCAN, which is r²SCAN with a share of 1/ε∞ = 0.206 of unscreened exact exchange; the middle-range hybrid HISS; or plain r²SCAN, whose gap is too narrow. The cell has 144 sites, on r²SCAN's lattice, with one mean-value k-point and smooth cutoffs centred on 510 eV (HSE06 and HISS) and 570 eV (DD-r²SCAN and r²SCAN). Each charge's start came from a search of many sites, shapes and spins in r²SCAN and HSE06. HSE06 relaxed those starts. To find two states that a downhill path joins, one charge's structure is then given the other charge and relaxed. Each method relaxed both states at those spins, and followed each along the line through the minima, with closed shells kept unpolarised. Lower electronic states were searched for at both minima's structures, and not at the other points. The points take a looser SCF tolerance than the default, which moved a test's energy by under 0.2 meV. Where the carrier leaves its orbital on the defect, the difference of the two curves is extended as a straight line. Levels have Kumagai and Oba's correction (Phys. Rev. B 89, 195205), and count from that method's own band edges. The ions beyond the cell are added, as a second vibration that a point charge displaces, to the relaxation energies, Huang–Rhys factors, light, barriers and cross-sections. Cross-sections follow Alkauskas, Yan and Van de Walle (Phys. Rev. B 90, 075202), on each method's anharmonic curves. All take HSE06's electron–phonon coupling with the bands within 26 meV of the edge, uncorrected for the cell's charge, and a point charge's Sommerfeld factor at HSE06's harmonic mean mass. That analysis is by our own code. There is no spin–orbit coupling, dispersion term, vibrational entropy or narrowing of the gap by vibrations.", "lab_check": {"result": "This kind missed most of the marks that were set before it was compared with measurements. Only its levels passed. The figures are HSE06's, mostly for Si, Ge and GaN, and no gate oxide or silicon nitride was checked.", "levels": "Passed in HSE06 and DD-r²SCAN, and missed in the other two. 55 of 57 were found, and missed by 0.13 eV on average (10% of the gap), and by up to 0.67. DD-r²SCAN's missed by 0.13, HISS's by 0.18 and r²SCAN's by 0.28. Differences within a host missed by 0.14 eV, which is 90% of their mean size, though those over 0.2 eV had the right sign in 93% of pairs. The only three in oxides (Ga₂O₃ and ZnO) were all about 0.4 eV too shallow (34 to 71% of their depth). HSE06's gaps of GaN and AlN are 8% too narrow, and the other hybrids' 5 to 16% too wide. Oxides' gaps may be further off.", "relaxation_energies": "Missed. 20 were too large by 0.17 eV on average (53% of the measured mean), as an offset and not a factor, and the other hybrids' were larger still. In GaN about 0.07 eV of that comes from how the measured ones are defined. Changes within a host were good to 28%, and those over 0.1 eV had the right sign in 96% of pairs. Ten phonon energies were 37% too low, largely as they leave out the ions beyond the cell.", "light": "Missed. All 16 energies were too low, by 0.45 eV on average (17%; DD-r²SCAN's missed by 12% and HISS's by 11%) and by up to 1.3 in ZnO, though changes over 0.2 eV within a host all had the right sign. Ten widths in GaN were within 11% on average, but their order was unreliable.", "cross_sections": "Missed badly. 30 of 44 got a value. The 16 that release under three times their relaxation energy were off by a median factor of 10, and by up to 10⁵. The other 14 were off by a median factor of about 6,000, and by up to 10¹⁰ or more, nearly all too low, as were all 7 at attractive centres.", "barriers": "Missed. The cross-sections' own had a value for only 11, which missed by 0.02 eV on average, or as much as their size. Of the 16 classical barriers on the curves, 8 were under 0.1 eV, and the rest were 0.12 to 2.3 eV. So a high barrier or a small cross-section here doesn't show that the real capture is slow."}, "known_error": "A random sample, of 69 levels of 25 defects, was repeated in HSE06 in a cell about twice as large, at one k-point. In gaps over 2 eV the levels moved by 0.3% of the gap on average, the relaxation energies by 1.5% of their mean and the barriers by 5% of theirs. In narrower gaps those were 1.3%, 7% and 27%, the last mostly in a few cases. Cross-sections typically moved under twofold, but at worst by over 10⁵ (in Ge). By the later, fuller set of those repeats, about one in nine distances between the minima, and one in seven Huang–Rhys factors, moved by 10% or more. Searching 26 crossings in all coordinates changed their barriers by about 20% of their mean, and lowered 5 by over 0.1 eV. In a small cell, VASP's HSE06 repeated 172 sums of the two relaxation energies to 0.3% of their mean in the wider gaps, and to 0.5% in the narrower. In one more it ended in another electronic state, and was 55% higher. A barrier that rests on an extended curve is rough. Searching 47 defects again, with three times the random moves, found a state that was over 0.1 eV lower at 5 of their 154 stable charges (3%), all in oxides.", "definitions": "Q is the mass-weighted distance along the straight line from the higher charge's minimum (x = 0) to the lower's (x = 1). A charge's relaxation energy is its energy at the other's structure above its own minimum. Its phonon energy is from the cell's curvature along Q about that minimum, and its Huang–Rhys factor counts the phonons in its relaxation. A barrier on the curves is the least classical energy at which the two states meet, with the carrier at its band's edge. Tunnelling or a crossing off the line can make a real activation energy far lower, and a repulsive centre's field adds to it. Marcus's is (released − λ)²/4λ, for the mean relaxation energy λ, where the two are within twofold. A capture is inverted if it releases more than the final charge's relaxation energy. Light's energies are vertical ones, between the level and that band's edge. They're given where they lie in the gap and both charges keep the carrier on the defect, and don't show that it glows. A width is at half height, for a Gaussian. It takes one vibration along the line for all those in the cell, and so is narrower than they would give wherever soft and stiff ones both take part. A cross-section is for direct capture by many phonons alone, into one final structure, and is the coefficient over √(3kT/m), with the density-of-states mass. It leaves out capture through excited or hydrogen-like states, other vibrations, Auger capture and light, so a real one can be far larger. The carrier is taken to be in its band, though many oxides trap holes by themselves. A host's atom between the sites, with an empty site beside it, has sometimes just swung aside by about 1 Å, with its bonds whole. A small v is a vacancy.", "notes_with_values_in_HSE06_unless_they_name_another_method": ["In this host HSE06 traps a hole with no defect, about 0.18 eV from its band's edge. So a defect binds one only by as much as its level is deeper than that.", "Some of these results are doubtful; see the notes after them."], "band_gap_eV": {"HSE06": 5.29, "DD-r²SCAN": 6.01, "HISS": 6.14, "r²SCAN": 4.15}, "level_above_valence_band_eV": {"HSE06": 2.26, "DD-r²SCAN": 2.67, "HISS": 2.87, "r²SCAN": 1.63}, "distance_between_the_minima_u½Å": {"HSE06": 2.94, "DD-r²SCAN": 3.0, "HISS": 2.98, "r²SCAN": 3.03}, "longest_move_of_an_atom_Å": {"HSE06": 0.17, "DD-r²SCAN": 0.18, "HISS": 0.18, "r²SCAN": 0.18}, "part_of_each_relaxation_energy_from_ions_beyond_the_cell_eV": 0.27, "states": [{"charge": -1, "net_spin_μB": 1, "structure_in_HSE06": "One Pt lies 0.69 Å from a 7-fold site of Zr, with 4 O at 1.90 to 2.04 Å.", "relaxation_energy_eV": {"HSE06": 1.01, "DD-r²SCAN": 1.04, "HISS": 1.08, "r²SCAN": 0.88}, "phonon_energy_meV": {"HSE06": 27, "DD-r²SCAN": 27, "HISS": 27, "r²SCAN": 25}, "Huang_Rhys_factor": {"HSE06": 31.0, "DD-r²SCAN": 32.0, "HISS": 33.0, "r²SCAN": 28.0}}, {"charge": -2, "net_spin_μB": 0, "structure_in_HSE06": "One Pt lies 0.86 Å from a 7-fold site of Zr, with 4 O at 1.97 to 2.04 Å and 1 Zr at 2.87 Å.", "relaxation_energy_eV": {"HSE06": 1.05, "DD-r²SCAN": 1.09, "HISS": 1.13, "r²SCAN": 0.99}, "phonon_energy_meV": {"HSE06": 28, "DD-r²SCAN": 28, "HISS": 29, "r²SCAN": 27}, "Huang_Rhys_factor": {"HSE06": 31.0, "DD-r²SCAN": 32.0, "HISS": 33.0, "r²SCAN": 30.0}}], "electron_capture": {"reaction": "Pt_Zr(-1) + e⁻ → Pt_Zr(-2)", "centre": "repulsive", "energy_released_eV": {"HSE06": 3.03, "DD-r²SCAN": 3.34, "HISS": 3.27, "r²SCAN": 2.52}, "Marcus's_barrier_eV": {"HSE06": 0.96, "DD-r²SCAN": 1.21, "HISS": 1.06, "r²SCAN": 0.67}, "emitted_light_eV": {"HSE06": 1.98, "DD-r²SCAN": 2.25, "HISS": 2.14, "r²SCAN": 1.53}, "its_width_at_0_K_eV": {"HSE06": 0.5, "DD-r²SCAN": 0.5, "HISS": 0.51, "r²SCAN": 0.48}, "absorbed_light_that_frees_the_carrier_eV": {"HSE06": 4.04, "DD-r²SCAN": 4.38, "HISS": 4.35, "r²SCAN": 3.41}, "direct_multiphonon_cross_section_at_300_K_cm²": {"HSE06": "under 1e-24", "DD-r²SCAN": "under 1e-24", "HISS": "under 1e-24", "r²SCAN": 6.3e-24}, "in_HSE06": {"coupling_eV_per_u½Å": 0.0094, "coupling_taken_at": "Pt_Zr(-1)", "Sommerfeld_factor_at_300_K": 0.012}}, "hole_capture": {"reaction": "Pt_Zr(-2) + h⁺ → Pt_Zr(-1)", "centre": "attractive", "energy_released_eV": {"HSE06": 2.26, "DD-r²SCAN": 2.67, "HISS": 2.87, "r²SCAN": 1.63}, "barrier_rests_on_an_extended_curve_in": "HSE06, DD-r²SCAN, HISS and r²SCAN", "Marcus's_barrier_eV": {"HSE06": 0.36, "DD-r²SCAN": 0.61, "HISS": 0.7, "r²SCAN": 0.13}, "emitted_light_eV": {"HSE06": 1.25, "DD-r²SCAN": 1.63, "HISS": 1.78, "r²SCAN": 0.75}, "its_width_at_0_K_eV": {"HSE06": 0.47, "DD-r²SCAN": 0.48, "HISS": 0.49}, "absorbed_light_that_frees_the_carrier_eV": {"HSE06": 3.31, "DD-r²SCAN": 3.76, "HISS": 3.99, "r²SCAN": 2.62}, "doubts_on_the_cross_section": "The coupling along the line is very weak, as it is where symmetry forbids it, so other vibrations, or a band just past the edge, may carry the capture. An attractive centre often captures much faster through its hydrogen-like states.", "direct_multiphonon_cross_section_at_300_K_cm²": {"HSE06": 1.6e-19, "DD-r²SCAN": 4.9e-22, "HISS": 9.1e-23, "r²SCAN": 1.1e-16}, "its_range_among_the_hybrids_in_decades": 3.2, "in_HSE06": {"coupling_eV_per_u½Å": 0.0018, "coupling_taken_at": "Pt_Zr(-1)", "Sommerfeld_factor_at_300_K": 26.0, "coefficient_at_300_K_cm³_per_s": 1e-12, "cross_section_cm²": {"150 K": 5.1e-20, "450 K": 5.9e-19}, "its_activation_energy_near_300_K_eV": 0.07}}, "agreement_between_methods": {"the_level_lies": {"in the gap's lower half": "HSE06, DD-r²SCAN, HISS and r²SCAN"}, "the_lower_barrier_on_the_curves_is": {"the hole's": "HSE06, DD-r²SCAN, HISS and r²SCAN"}, "the_electron's_capture_is": {"inverted": "HSE06, DD-r²SCAN, HISS and r²SCAN"}, "the_hole's_capture_is": {"inverted": "HSE06, DD-r²SCAN, HISS and r²SCAN"}, "range_of_λ_among_the_hybrids_as_percent_of_its_mean": 7}, "atoms_in_HSE06": {"orbital_that_takes_the_carrier": "By Löwdin's projections at x = 0.5 and one k-point, which can make like atoms differ, it has 64% on Pt1 (mostly d), 15% on O1 (mostly p) and 8% on O2 (mostly p), and 1% on the half of the atoms that is furthest from the defect.", "bonds_and_near_distances_that_change_most_Å_from_-1_to_-2": ["Zr1–Pt1 3.061 → 2.872", "Zr2–O2 2.178 → 2.097", "Zr3–O1 2.078 → 2.000", "O1–Pt1 1.899 → 1.967", "O2–Pt1 1.954 → 2.009", "O1–Zr1 2.192 → 2.143"], "columns": "atom | place at x = 0, in Å from the defect's middle | move to x = 1, in Å | moments at x = 0 and 1, in μB | Bader charges likewise", "nearest_atoms": ["Pt1 | 0.00 0.00 0.00 | -0.02 -0.02 0.17 | 0.66 0.00 | 1.34 0.94", "O1 | -0.93 -1.65 0.07 | 0.02 -0.12 -0.07 | 0.16 0.00 | -1.14 -1.21", "O2 | 0.94 1.51 0.81 | 0.06 0.07 0.00 | 0.09 0.00 | -1.23 -1.28", "O3 | -1.48 0.99 -0.87 | -0.04 -0.05 0.08 | 0.01 0.00 | -1.20 -1.23", "O4 | 1.39 -1.09 1.02 | 0.06 -0.03 0.02 | 0.00 0.00 | -1.26 -1.27", "Zr1 | -0.17 -2.28 2.03 | -0.03 0.03 -0.06 | 0.00 0.00 | 2.72 2.70", "Zr2 | 2.53 2.54 -0.26 | 0.00 0.00 -0.01 | 0.01 0.00 | 2.73 2.73", "Zr3 | -2.69 -2.71 -0.21 | 0.04 0.00 -0.01 | 0.01 0.00 | 2.72 2.71"]}, "curves_in_HSE06": {"columns": "x | Q in u½Å | the cell's energy in eV above its own minimum, of Pt_Zr(-1) | of Pt_Zr(-2). Brackets mark a point that the curve leaves out, as one charge's electrons are changing their state there or before it, and a dash one that wasn't obtained.", "points": ["-1.97 | -5.79 | 2.582 | (5.926)", "-1.42 | -4.17 | 1.387 | 4.160", "-0.92 | -2.69 | 0.591 | 2.711", "-0.43 | -1.27 | 0.136 | 1.571", "0.00 | 0.00 | 0.000 | 0.785", "0.25 | 0.73 | 0.046 | 0.448", "0.50 | 1.47 | 0.186 | 0.202", "0.75 | 2.20 | 0.420 | 0.051", "1.00 | 2.94 | 0.744 | 0.000", "1.42 | 4.16 | (1.372) | 0.145", "1.84 | 5.41 | – | 0.605", "2.28 | 6.68 | – | 1.402", "2.73 | 8.02 | – | 2.598"]}, "host_crystal": {"primitive_cell_Å": ["5.1534 0.0000 -0.0098", "0.0000 5.2249 0.0000", "-0.8617 0.0000 5.2606"], "supercell_matrix": [[-1, -2, -1], [1, -2, 1], [-2, 1, 1]], "nearest_image_Å": 12.5, "means_over_directions_in_r²SCAN": {"optical_permittivity": 4.86, "static_permittivity": 20.1, "mean_longitudinal_optical_phonon_meV": 87}, "masses_of_one_band_and_valley_in_HSE06": {"electron": {"density_of_states": 3.1, "harmonic_mean": 1.4}, "hole": {"density_of_states": 3.3, "harmonic_mean": 2.6}}}, "notes_on_the_results": {"notes_with_values_in_HSE06_unless_they_name_another_method": ["This Pt_Zr(-1) lies 0.19 eV above the lowest that was found at that charge, and so is metastable. The level between the two charges' lowest states is at 2.45 eV from the valence band's edge.", "Pt_Zr(-1) is never the lowest charge (a negative U), by at least 0.44 eV: 0 and -2 are equal at 2.90 eV from the valence band's edge.", "In r²SCAN the carrier changes its orbital on the defect between the minima. The curves keep to one orbital, so barriers beyond that change are less sure."]}, "run_times": ["HSE06 relaxation and search for lower electronic states in our DFT code, 4 runs (144 atoms): 26 to 46 s each on one H100.", "HSE06 in our DFT code: both charges' relaxations, the points of both curves, and the searches for lower electronic states (144 atoms): 239 s on one H100.", "HSE06 relaxation of the perfect supercell, and band edges in the primitive cell, in our DFT code (144 atoms): 16 s on one H200.", "HSE06 electron–phonon couplings with the band edges in our DFT code (144 atoms): 99 s on one H100.", "DD-r²SCAN in our DFT code: both charges' relaxations, the points of both curves, and the searches for lower electronic states (144 atoms): 265 s on one H100.", "DD-r²SCAN relaxation of the perfect supercell, and band edges in the primitive cell, in our DFT code (144 atoms): 15 s on one H200.", "HISS in our DFT code: both charges' relaxations, the points of both curves, and the searches for lower electronic states (144 atoms): 261 s on one H100.", "HISS relaxation of the perfect supercell, and band edges in the primitive cell, in our DFT code (144 atoms): 33 s on one H200.", "r²SCAN in our DFT code: both charges' relaxations, the points of both curves, and the searches for lower electronic states (144 atoms): 1,005 s on 32 vCPUs (AMD EPYC 9755).", "r²SCAN relaxation of the perfect supercell, and band edges in the primitive cell, in our DFT code (144 atoms): 18 s on 32 vCPUs (Intel Xeon)."]}